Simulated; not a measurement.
{"formula": "Sr6HfO8", "space_group": "Fm-3m", "property": "Raman spectrum", "method": {"name": "harmonic modes at Γ, from force constants, Born charges and Raman tensors by perturbation theory in r²SCAN, with Placzek's formula for a powder's areas at 532 nm and 300 K, off resonance", "program": "The DFT code, with our own scripts for the modes, their symmetries and their areas", "known_error": "In our tests on 40 insulators, half of 110 measured Raman lines were met within 1.4%, and nine in ten within 7%; the line of largest area was the one that is measured strongest in 8 of 10 crystals (whose spectra we took from memory), and no efficiency was set against a measured one."}, "notes": ["Strongest means of largest area. Widths aren't calculated, and a narrow line may stand taller.", "Only a few kinds of bond are examined in naming a mode's motion, so it may also stretch others.", "The values leave out spin–orbit coupling.", "The remaining notes are on the crystal's structure and ground state.", "The gap in r²SCAN is typically 20 to 30% too narrow, by our tests."], "structure": {"cell": {"a": 10.132}, "sites": [["Sr", "24d", 0, 0.25, 0.25], ["Hf", "4a", 0, 0, 0], ["O", "8c", 0.25, 0.25, 0.25], ["O", "24e", 0.2098, 0, 0]], "relaxed_in": "r²SCAN", "starting_structure": "a calculated one, made by putting other elements into a structure from the Materials Project or the Crystallography Open Database and relaxing it with the learned potential PET-OMat"}, "values": {"lines_allowed_by_symmetry": 4, "strongest_line_cm-1": 329, "strongest_line_percent_of_area": 67, "strongest_line_efficiency_1e-9_per_cm_per_sr": 16, "total_efficiency_1e-9_per_cm_per_sr": 24, "lines": [{"frequency_cm-1": 329, "symmetry": "T2g", "area_percent_of_strongest": 100, "kinetic_energy_and_motion": "O 100%"}, {"frequency_cm-1": 412, "symmetry": "Eg", "area_percent_of_strongest": 49, "kinetic_energy_and_motion": "O 100%; stretches Hf–O antisymmetrically"}, {"frequency_cm-1": 461, "symmetry": "T2g", "area_percent_of_strongest": "<1", "kinetic_energy_and_motion": "O 100%; bends HfO₆ groups"}, {"frequency_cm-1": 581, "symmetry": "A1g", "area_percent_of_strongest": "<1", "kinetic_energy_and_motion": "O 100%; stretches Hf–O symmetrically"}], "optical_modes_by_where_symmetry_allows_them": {"Raman": "A1g + Eg + 2T2g", "infrared": "6T1u", "neither Raman nor infrared": "A2u + Eu + T1g + 3T2u"}, "mean_electronic_permittivity": 3.36}, "ground_state": {"method": "r²SCAN", "program": "dft", "energy_above_hull_meV_per_atom": 24, "magnetic_order": "none"}, "notes_on_the_results": {"notes": ["For the three strongest lines, the sites with at least 15% of the kinetic energy are: O1 (72%) and O2 (28%) in the T2g line at 329 cm⁻¹; O2 (100%) in the Eg line at 412 cm⁻¹; O2 (72%) and O1 (28%) in the T2g line at 461 cm⁻¹. An element's sites are numbered in the structure's order.", "A separate calculation of its harmonic spectrum, by frozen waves, found no imaginary mode at its own wavevectors."]}, "run_times": {"this_property": ["r²SCAN DFPT Γ-point phonons, permittivity and Born charges with their ground state (15 atoms, 4×4×4 k-mesh, further k-points of its own for the field's response): 38 s on 16 vCPUs (AMD EPYC).", "r²SCAN DFPT Raman tensors and χ⁽²⁾ with their ground state (15 atoms, 3×3×3 k-mesh, further k-points of its own for the field's response): 42 s on 16 vCPUs (AMD EPYC).", "Together these used 21 vCPU-minutes."]}}